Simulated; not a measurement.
{"formula": "C2H2K2N8O5", "space_group": "Pnna", "property": "spin–orbit splittings at the band edges", "method": {"name": "r²SCAN with spin–orbit coupling", "program": "dft", "known_error": "In our tests on 11 semiconductors with no atom heavier than tellurium, r²SCAN's split-off energies were typically 5% under the measured ones (in Carrier and Wei, arXiv:cond-mat/0403409), while its gaps are usually too narrow, and its spin splittings have had only one test against measurement (Sakano et al., arXiv:1205.3005)."}, "notes": ["The bands, and so the gap, were made self-consistent with spin–orbit coupling, with no atom moved.", "The crystal has an inversion, which with time reversal keeps every level twofold, so no band's spins are split.", "The remaining notes are on the crystal's structure and ground state.", "The gap in r²SCAN+rVV10 is typically 20 to 30% too narrow, by our tests."], "structure": {"cell": {"a": 24.292, "b": 7.867, "c": 4.703}, "sites": [["K", "4d", 0.0145, 0.25, 0.25], ["K", "4d", 0.2075, 0.25, 0.25], ["C", "8e", 0.1305, 0.6376, 0.0476], ["O", "4c", 0.25, 0, 0.9054], ["O", "8e", 0.0499, 0.0397, 0.7325], ["O", "8e", 0.1131, 0.1402, 0.0108], ["N", "8e", 0.0819, 0.6938, 0.1444], ["N", "8e", 0.0992, 0.0513, 0.8016], ["N", "8e", 0.1402, 0.5247, 0.8328], ["N", "8e", 0.1798, 0.6935, 0.1519], ["H", "8e", 0.2178, 0.519, 0.7141]], "relaxed_in": "r²SCAN+rVV10", "starting_structure": "a measured one from the Crystallography Open Database"}, "values": {"r²SCAN_gap_without_the_coupling_eV": 1.54, "r²SCAN_gap_with_the_coupling_eV": 1.54, "valence_top_at": "Γ", "conduction_bottom_at": "Γ", "valence_spin_splitting_meV": 0, "valence_spin_splitting_coefficient_α_eV_Å": 0, "conduction_spin_splitting_meV": 0, "conduction_spin_splitting_coefficient_α_eV_Å": 0}, "ground_state": {"method": "r²SCAN+rVV10", "program": "dft", "energy_above_hull_meV_per_atom": 593, "magnetic_order": "none"}, "notes_on_the_results": {"notes": ["Without the coupling, neither edge is a threefold level that lies clear of the other bands, so no split-off energy is given."]}, "run_times": {"this_property": ["r²SCAN single point, 2 runs (76 atoms): 10 s (15 k-points) and 22 s (48 k-points) on 16 vCPUs (AMD EPYC).", "r²SCAN single point with band energies, 2 runs (76 atoms, 15 k-points): 15 s (bands at 8 k-points) and 28 s (bands at 40 k-points) on 16 vCPUs (AMD EPYC).", "r²SCAN+SOC single point with band energies (76 atoms, 15 k-points, with a search for the band edges over many further k-points): 43 s on 16 vCPUs (Intel Xeon).", "Together these used 31 vCPU-minutes."]}}